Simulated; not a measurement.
{"title": "Cl₂ breaking the Si–Si back bond of (*Si)₂SiCl₂, on Si(111), with one Cl on each top Si atom (after 1 Cl₂)", "sort": "cleavage of a back bond", "process": "chemical etching, by neutral molecules or atoms in a vacuum, with no ions, light or solvent", "equation": "(*Si)₂SiCl₂ + Cl₂(g) → (*Si)SiCl₃ + *SiCl", "notation": "A star marks an atom that is bound to the rest of the solid, a dot a dangling bond, and (g) one molecule or atom in the gas.", "surface": "Si(111), with one Cl on each top Si atom. The surface had already been through (*Si)₃SiCl + Cl₂(g) → (*Si)₂SiCl₂ + *SiCl. Each earlier step gave the lowest such product that a search found, whatever its barrier. Cl74 also leans on Si46, at 2.6 Å, which the site's formula leaves out.", "molecules": ["Cl₂, chlorine"], "series": [{"series": "A molecule breaks one of a surface atom's bonds (the proton's relay: none; the surface: Si(111), with one Cl on each top Si atom; the site: 1; the bond: to *Si (a back bond); the atom's end groups: Cl₂; the atom's bonds to the solid: 2; the earlier steps: 1 × Cl₂)", "what_changes": "the etchant", "here": "Cl₂"}, {"series": "A molecule breaks one of a surface atom's bonds (the etchant: Cl₂; the proton's relay: none; the atom's end groups: Cl₂; the atom's bonds to the solid: 2; the earlier steps: 1 × Cl₂; the kind of bond: one to the solid)", "what_changes": "the surface and its site, and where an atom has unlike bonds the one that breaks", "here": "Si(111), with one Cl on each top Si atom; site 1; (*Si)₂SiCl₂; bond to *Si (a back bond)"}, {"series": "A molecule breaks one of a surface atom's bonds (the etchant: Cl₂; the proton's relay: none; the surface: Si(111), with one Cl on each top Si atom; the site: 1; the atom's end groups at first: Cl; the kind of bond: one to the solid; the earlier steps' gas: Cl₂)", "what_changes": "the number of earlier steps on that atom", "here": "1, (*Si)₂SiCl₂, bond to *Si (a back bond)"}, {"series": "A molecule breaks one of a surface atom's bonds (the etchant: X₂; the proton's relay: none; the surface: Si(111), with one X on each top Si atom; the site: 1; the bond: to *Si (a back bond); the atom's end groups: X₂; the atom's bonds to the solid: 2; the earlier steps: 1 × X₂)", "what_changes": "the halogen X", "here": "Cl"}], "method": {"slab": "The slab was cut from the bulk crystal, with 3 bilayers and an H-capped back. The lowest bilayer and its H are held. For this record DFT relaxed all but the 27 held atoms of the slab's 74 (Si₅₄H₉Cl₁₁), in a periodic cell of 11.53 by 11.53 Å at 120° (1.15 nm²) that is 27.5 Å high.", "dft": "Plane-wave PAW DFT, with a cutoff of 510 eV (around which the plane waves fade out), a 2×2 mesh of k-points shifted from Γ by 0.5 and 0.5 of a step, Gaussian smearing of 0.01 eV and a dipole correction. Each gas is one molecule in a box, at the same cutoff. Structures were converged on r²SCAN+rVV10's own forces, to 0.03 eV/Å unless a doubt says otherwise, by our optimiser, in which a learned potential only chooses the next point. Each energy is then a single point with a search for lower electronic states, magnetic ones included. The values in HSE06-D3(BJ), rev-vdW-DF2 and RPBE are such single points on r²SCAN+rVV10's structures, and not those methods' own minima or saddles. RPBE has no dispersion term, so can put a state that dispersion binds, as it does a large adsorbed molecule, far too high.", "search": "Paths were searched with the potential PET-MAD (PET-MAD-S 1.6, learned from r²SCAN without spin), with D3(BJ) added. From 2 choices of reacting atoms it relaxed 96 poses with the bonds half made, tried to climb from 3 of them to saddles, and drove the bonds from 26 other starts, and found 1 path. One of the lowest paths was then tried in DFT. Each saddle has a negative curvature in DFT, and was followed down on both sides. A lower path, or another reaction altogether, may exist. Any barrier between the gas and the path's start wasn't searched for in DFT. Beside those counts, a second search from 23 new starts, with another learned potential, offered DFT no further path. Paths that begin after some other reaction were refused. That was so for 6 of the first search's tries, so another reaction may come first. The lowest product was also sought by a second search, from new starts. Products with no other broken bond were also sought from every side of the bond. A further try sought open lines along which to lead the etchant to the bond, but none looked promising in PET-MAD, so DFT followed none.", "zero_point_terms": "They are harmonic, from the vibrations of 11 atoms at and around the reacting bonds, with all the others held.", "warnings": "The optimiser's points go through the program's interface for dynamics, which can warn of a trajectory's energy whenever the search jumps to an unrelated structure. A real change of electronic state at a given structure shows against its single point, and is then listed as a doubt."}, "known_errors": ["Where 17 saddles from the same search were set against experiments, mostly for small molecules on silicon and metals, r²SCAN+rVV10's energy from the gas was off by 0.38 eV on average (70% of their mean size), and too low in 16. Against seven measured activation energies of eliminations from silanes, halodisilanes and germanes in the gas, r²SCAN+rVV10 with zero-point terms was off by 0.18 eV on average (8%), and missed our mark on the changes between like reactions (0.28 eV off, or about 100% of their mean size). On those molecules ωB97M-V (7%) and CCSD(T) (5%) met our marks. The highest step of one atom's removal didn't predict the measured activation energies of eight whole etches of Si and SiO₂, and missed our mark. Three of those, all by halogens or their atoms, had a stage for which no path to a stable product was found, and the other five were off by 0.8 eV on average (about 80%).", "In a random 44 steps with a whole barrier, a harder search from another seed moved that by a mean 0.04 eV (3%), and lowered no highest saddle by over 0.05 eV, but in two it found only a barrier 0.3 or 0.5 eV (5 or 48%) higher. Of eight with a partial or stray path, it lowered one by 1.05 eV (75% of those barriers' mean). Of 11 with no barrier, it gave a saddle in one. ", "Energies are electronic ones, extrapolated to no smearing, with no zero-point, thermal or entropy terms and no spin–orbit coupling. They hold for this slab and coverage, and the slab's size wasn't varied for this case.", "A surface that earlier steps prepared may not be in its lowest form. "], "doubts": ["In this step both of the molecule's halves form new bonds. A step in which one atom is taken and the rest escapes as a radical wasn't searched, and may be easier.", "Some of these results are doubtful; see the notes after them."], "reacting_bonds": {"mechanism_searched": "The reacting Si atom gains Cl, and the Si atom from which it parts gains Cl.", "site_and_mechanism": "directly", "bonds_to_form": ["Si46–Cl75", "Si45–Cl76"], "bonds_to_break": ["Cl75–Cl76", "Si46–Si45"]}, "outcome": "No stable product was found. The atoms had to be dragged into the product's bonding, and fell out of it when they were let go. Any saddle among the states only leads to an intermediate on the way.", "values": [{"quantity": "barrier", "definition": "The step has no stable product, and so no barrier.", "eV": null}, {"quantity": "adsorption energy", "definition": "The energy of the path's start less that of the reactants apart. It's negative where the gas binds, before it reacts. Only places near the reacting sites were searched.", "eV": {"r²SCAN+rVV10": -0.2, "HSE06-D3(BJ)": -0.2, "rev-vdW-DF2": -0.2, "RPBE": 0.09}, "agreement": "The slab's 3 methods with dispersion agree on the sign, and span 0.00 eV, or 0% of r²SCAN+rVV10's value. RPBE, without dispersion, has the opposite sign to r²SCAN+rVV10.", "zero_point_term_to_add_eV": {"r²SCAN+rVV10": 0.01}}], "notes": ["No rate is given, since the barrier or the vibrations that were calculated don't support one.", "HSE06-D3(BJ)'s values are less sure, since the program warned of intermediate 2, saddle 2 and intermediate 3 (dispersion reference change, unstable filling, gap may close).", "D3's coefficients for Si switch near these structures, by a step of about 0.05 eV for each such atom, so HSE06-D3(BJ)'s values, and any that build on them, are less sure."], "states": {"about": "All of these are r²SCAN+rVV10's, unless a key names another method. An atom's number is its place in the cell, and a bonded neighbour is any atom within about 1.3 times the sum of the covalent radii, which at a saddle can be a mere contact. Energies count from the surface before the step, with any arriving gas far away. An imaginary wavenumber is from DFT's curvature along a direction that the optimiser's model gave, so its size is a lower limit. Bader's charges are left out where their basins were doubtful, and on a slab with covalent bonds between like atoms, where their signs can mislead. Löwdin's are on another scale, and are too positive by the electrons that their orbitals miss, as their mean shows. Atoms' moments are Hirshfeld's. A slab's gap and edges are those of the whole thin slab at its k-points, surface states and underside included, so they aren't the material's own. Those points omit Γ, so they can overstate even the slab's gap, and serve only to compare states. Where a molecule has no bound empty level, its LUMO is a state of its box. The dipole is the whole cell's, and is positive where its positive end is on top.", "in_order": [{"state": "the surface before the step", "is": "a minimum", "lengths_Å": {"Si46–Si45": 2.42}, "bonded_neighbours_Å": {"Si45": "Si54 2.30, Si48 2.35, Si46 2.42, Si30 2.47", "Si46": "Cl64 2.05, Cl73 2.06, Cl74 2.61, Si45 2.42, Si43 2.42"}, "loewdin_charges_e": {"Si45": -0.02, "Si46": 0.63, "mean of all atoms": 0.05}, "gap_eV": {"r²SCAN+rVV10": 1.47, "HSE06-D3(BJ)": 1.9}, "band_edges_from_the_vacuum_eV": {"r²SCAN+rVV10": {"highest_filled": -6.08, "lowest_empty": -4.61}, "HSE06-D3(BJ)": {"highest_filled": -6.4, "lowest_empty": -4.51}}, "dipole_e_Å": -0.67}, {"state": "the arriving gas", "is": "a molecule of Cl₂", "lengths_Å": {"Cl75–Cl76": 1.99}, "bonded_neighbours_Å": {"Cl75": "Cl76 1.99", "Cl76": "Cl75 1.99"}, "loewdin_charges_e": {"Cl75": 0.05, "Cl76": 0.05, "mean of all atoms": 0.05}, "homo_lumo_gap_eV": {"r²SCAN+rVV10": 3.47, "HSE06-D3(BJ)": 4.75}}, {"state": "the path's start", "is": "a minimum", "energy_eV": -0.2, "lengths_Å": {"Si46–Cl75": 4.2, "Si45–Cl76": 6.75, "Cl75–Cl76": 2.0, "Si46–Si45": 2.42}, "bonded_neighbours_Å": {"Si45": "Si54 2.31, Si48 2.35, Si46 2.42, Si30 2.47", "Si46": "Cl73 2.05, Cl64 2.07, Cl74 2.60, Si43 2.42, Si45 2.42", "Cl75": "Cl76 2.00", "Cl76": "Cl75 2.00"}, "loewdin_charges_e": {"Si45": -0.02, "Si46": 0.63, "Cl75": 0.04, "Cl76": 0.02, "mean of all atoms": 0.05}, "gap_eV": {"r²SCAN+rVV10": 1.46, "HSE06-D3(BJ)": 1.89}, "dipole_e_Å": -0.75}, {"state": "saddle 1", "is": "a saddle", "energy_eV": 1.05, "lengths_Å": {"Si46–Cl75": 2.65, "Si45–Cl76": 5.17, "Cl75–Cl76": 2.07, "Si46–Si45": 2.64}, "angles_deg": {"Cl76–Cl75–Si46": 137, "Si45–Si46–Cl75": 72, "Cl75–Cl76–Si45": 6, "Si46–Si45–Cl76": 58}, "imaginary_wavenumber_per_cm": 111, "bonded_neighbours_Å": {"Si45": "Si54 2.31, Si48 2.39, Si30 2.59, Si46 2.64, Cl74 2.71", "Si46": "Cl64 2.06, Cl73 2.06, Cl75 2.65, Si43 2.44, Si45 2.64", "Cl75": "Cl76 2.07, Si46 2.65", "Cl76": "Cl75 2.07"}, "loewdin_charges_e": {"Si45": 0.05, "Si46": 0.6, "Cl75": 0.06, "Cl76": -0.04, "mean of all atoms": 0.05}, "gap_eV": {"r²SCAN+rVV10": 1.17, "HSE06-D3(BJ)": 1.7}, "dipole_e_Å": -0.72}, {"state": "intermediate 1", "is": "a minimum", "energy_eV": -0.54, "lengths_Å": {"Si46–Cl75": 2.01, "Si45–Cl76": 6.07, "Cl75–Cl76": 3.36, "Si46–Si45": 4.72}, "other_bonds_since_the_reactants": "Si45–Cl74 formed, and Si46–Cl74 parted"}, {"state": "intermediate 2", "is": "a minimum", "energy_eV": -0.62, "lengths_Å": {"Si46–Cl75": 2.02, "Si45–Cl76": 5.71, "Cl75–Cl76": 3.63, "Si46–Si45": 4.74}, "bonded_neighbours_Å": {"Si45": "Cl74 2.30, Si48 2.31, Si30 2.32, Si54 2.34", "Si46": "Cl75 2.02, Cl73 2.03, Cl64 2.04, Si43 2.51", "Cl75": "Si46 2.02", "Cl76": "none"}, "loewdin_charges_e": {"Si45": 0.19, "Si46": 0.87, "Cl75": -0.15, "Cl76": -0.43, "mean of all atoms": 0.05}, "moments_muB": {"cell": 1.0, "Cl76": 0.48, "Si37": 0.12}, "gap_eV": {"r²SCAN+rVV10": 0.0, "HSE06-D3(BJ)": 0.0}, "dipole_e_Å": -1.48, "other_bonds_since_the_reactants": "Si45–Cl74 formed, and Si46–Cl74 parted"}, {"state": "saddle 2", "is": "a saddle", "energy_eV": -0.27, "lengths_Å": {"Si46–Cl75": 2.03, "Si45–Cl76": 4.36, "Cl75–Cl76": 3.35, "Si46–Si45": 4.35}, "angles_deg": {"Cl76–Cl75–Si46": 155, "Si45–Si46–Cl75": 54, "Cl75–Cl76–Si45": 53, "Si46–Si45–Cl76": 74}, "imaginary_wavenumber_per_cm": 68, "bonded_neighbours_Å": {"Si45": "Si48 2.32, Si54 2.34, Si30 2.36, Cl74 2.36", "Si46": "Cl75 2.03, Cl64 2.04, Cl73 2.04, Si43 2.50", "Cl75": "Si46 2.03", "Cl76": "none"}, "loewdin_charges_e": {"Si45": 0.17, "Si46": 0.86, "Cl75": -0.16, "Cl76": -0.5, "mean of all atoms": 0.05}, "moments_muB": {"cell": 0.0, "Cl76": -0.35, "Si45": 0.12}, "gap_eV": {"r²SCAN+rVV10": 0.02, "HSE06-D3(BJ)": 0.03}, "dipole_e_Å": -1.11, "other_bonds_since_the_reactants": "Si46–Cl74 parted"}, {"state": "intermediate 3", "is": "a minimum", "energy_eV": -1.39, "lengths_Å": {"Si46–Cl75": 2.05, "Si45–Cl76": 3.38, "Cl75–Cl76": 3.59, "Si46–Si45": 4.3}, "bonded_neighbours_Å": {"Si45": "Si48 2.33, Si30 2.37, Si54 2.38, Cl74 2.34", "Si46": "Cl64 2.04, Cl73 2.04, Cl75 2.05, Si43 2.49", "Cl75": "Si46 2.05", "Cl76": "Si53 2.27"}, "loewdin_charges_e": {"Si45": 0.25, "Si46": 0.86, "Cl75": -0.19, "Cl76": -0.3, "mean of all atoms": 0.05}, "gap_eV": {"r²SCAN+rVV10": 0.81, "HSE06-D3(BJ)": 1.24}, "dipole_e_Å": -0.75, "other_bonds_since_the_reactants": "Si45–Cl74 and Si53–Cl76 formed"}, {"state": "the path's end", "is": "no minimum, but the point to which the atoms were dragged", "energy_eV": -1.01, "lengths_Å": {"Si46–Cl75": 2.05, "Si45–Cl76": 2.62, "Cl75–Cl76": 3.37, "Si46–Si45": 4.32}, "other_bonds_since_the_reactants": "Si48–Cl76, Si53–Cl76 and Si54–Cl76 formed"}]}, "structures": {"about": "Positions in Å of the reacting groups and the atoms that hold them, with the vacuum along +z. The minima and saddles are r²SCAN+rVV10's. The slab is periodic in its plane, so two bonded atoms may be printed a cell apart.", "the path's start": "Si30 3.81 2.24 11.57; Si43 1.66 5.40 14.01; Si45 3.65 2.12 14.03; Si46 3.05 4.01 15.42; Si48 5.65 1.05 14.62; Si54 1.76 0.92 14.58; Cl64 2.17 3.51 17.22; Cl73 4.60 5.05 16.27; Cl74 4.27 4.80 13.26; Cl75 4.54 3.05 19.23; Cl76 6.21 2.64 20.25", "saddle 1": "Si30 3.85 2.23 11.64; Si43 1.64 5.40 14.03; Si45 3.71 2.18 14.22; Si46 2.93 4.20 15.72; Si48 5.76 1.00 14.59; Si54 1.74 1.04 14.62; Cl64 1.78 4.18 17.42; Cl73 4.34 5.60 16.28; Cl74 4.29 4.68 13.36; Cl75 4.42 2.62 17.23; Cl76 5.15 2.63 19.16", "saddle 2": "Si30 3.83 2.19 11.41; Si43 1.71 5.55 14.40; Si45 3.83 2.01 13.76; Si46 2.65 5.04 16.66; Si48 5.82 1.14 14.58; Si54 1.77 1.19 14.52; Cl64 1.38 5.42 18.20; Cl73 4.20 6.35 16.91; Cl74 4.29 4.30 14.09; Cl75 3.52 3.25 17.08; Cl76 3.55 -0.07 17.59"}, "notes_on_the_results": {"doubts": ["The layer is crowded, with a Cl of the reacting atom 3.05 Å from another atom's, and the energies include that strain or its relief.", "By intermediate 1, Si46–Cl74 parted too. The equation doesn't show that, and the energies include it.", "In intermediate 1 and intermediate 2 the total moment doesn't fit the number of electrons, since levels are partly filled over the k-points. That is no true spin state of one reacting site.", "In the surface before the step Cl74 lies 2.2 Å under Si46, where it may not get directly from the gas."]}, "run_times": ["search for the lowest product with the learned potential PET-MAD and D3(BJ), 2 runs (74 to 76 atoms): 219 to 251 s each on 16 vCPUs (AMD EPYC).", "r²SCAN+rVV10 relaxation, with the learned potential PET-MAD choosing the steps, 6 runs (72 to 76 atoms): 22 to 231 s each on 16 vCPUs (AMD EPYC, Intel Xeon).", "r²SCAN+rVV10 single point, with a search for lower electronic states, 20 runs (72 to 76 atoms): 39 to 573 s each on 16 vCPUs (AMD EPYC, AMD EPYC 9755, Intel Xeon).", "r²SCAN+rVV10 relaxation of a molecule in the DFT code, with the learned potential PET-MAD choosing the steps (2 atoms): 10 s on 8 vCPUs (AMD EPYC).", "r²SCAN+rVV10 single point of a molecule in the DFT code, with a search for lower electronic states (2 atoms): 13 s on 8 vCPUs (AMD EPYC).", "relaxations with the learned potential PET-MAD and D3(BJ) (74 atoms): 126 s on 8 vCPUs (AMD EPYC).", "search for the step's paths with the learned potential PET-MAD and D3(BJ) (76 atoms): 5,415 s on 16 vCPUs (AMD EPYC).", "starts for a second search with the learned potential PET-MAD and D3(BJ) (76 atoms): 189 s on 8 vCPUs (AMD EPYC).", "searches for saddles and their ends with a learned potential, and not DFT (76 atoms): 225 s on one shared H100.", "r²SCAN+rVV10 search for saddles and their ends in the DFT code, with the learned potential PET-MAD choosing the steps, 2 runs (76 atoms): 1,075 to 6,796 s each on 16 vCPUs (Intel Xeon).", "first guesses at the step's saddles with the learned potential PET-MAD and D3(BJ) (76 atoms): 349 s on 16 vCPUs (AMD EPYC).", "relaxations with a learned potential, and not DFT (76 atoms): 52 s on one shared H100.", "rev-vdW-DF2 single point of a molecule in the DFT code, with a search for lower electronic states (2 atoms): 9 s on 8 vCPUs (AMD EPYC).", "RPBE single point of a molecule in the DFT code, with a search for lower electronic states (2 atoms): 5 s on 8 vCPUs (AMD EPYC).", "HSE06-D3(BJ) single point of a molecule in the DFT code, with a search for lower electronic states (2 atoms): 9 s on 8 vCPUs (AMD EPYC).", "rev-vdW-DF2 single point, with a search for lower electronic states (74 atoms): 34 s on 16 vCPUs (AMD EPYC).", "RPBE single point, with a search for lower electronic states (74 atoms): 24 s on 16 vCPUs (AMD EPYC).", "HSE06-D3(BJ) single point, with a search for lower electronic states (74 atoms): 16 s on one H100.", "rev-vdW-DF2 single points on 5 structures in the DFT code, with a search for lower electronic states (76 atoms): 668 s on 16 vCPUs (AMD EPYC).", "RPBE single points on 5 structures in the DFT code, with a search for lower electronic states (76 atoms): 507 s on 16 vCPUs (Intel Xeon).", "HSE06-D3(BJ) single points on 5 structures in the DFT code, with a search for lower electronic states (76 atoms): 95 s on one H100.", "r²SCAN+rVV10 force constants by finite differences in the DFT code (2 atoms): 23 s on 8 vCPUs (AMD EPYC).", "r²SCAN+rVV10 force constants by finite differences in the DFT code, 6 runs (74 to 76 atoms): 440 to 5,414 s each on 16 vCPUs (AMD EPYC, Intel Xeon).", "search for open lines to the bond with the learned potential PET-MAD and D3(BJ) (76 atoms): 279 s on 16 vCPUs (Intel Xeon).", "search for an intact product with the learned potential PET-MAD and D3(BJ) (76 atoms): 339 s on 16 vCPUs (AMD EPYC)."]}